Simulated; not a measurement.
{"formula": "Cs2BaSnO4", "space_group": "I-4", "property": "orbital make-up of the electronic states", "method": {"name": "r²SCAN+rVV10, with Löwdin's projections of the states", "program": "our DFT code", "known_error": "In our tests on 61 crystals, our DFT code and VASP agreed within 0.05 eV on a centre and 1 point on a share nine times in ten, but another choice of orbitals often changes a share by 10 to 60% of itself, and typically moves a centre by 0.1 eV, or by 0.3 for an early metal's d and 0.7 for a metal's p."}, "notes": ["Our DFT code projects the states on free atoms' orbitals, made orthogonal by Löwdin's method, and our own script averages over energy, so counts and shares are approximate.", "A shell's centre is the mean energy of the middle 80% of its filled states, over all its element's atoms, and its marks are the means around their 10% and 90% points. Its count includes its share of the bonds, so a formally empty shell has one too.", "What a shell has below the lowest energy that is counted, as in the 2s bands of N, O and F, is left out, so its count can be short.", "Energies are from the valence-band top, and states are counted down to −12 eV, or −17 for Cs 5p, Ba 5p and Sn 5s. A shell may have gaps between its marks, so its centre is a mean and needn't be a level. Weight in a distant band can pull a mark far out, and the centre too.", "The shares of the highest filled and the lowest empty state are means over any states that are degenerate with them. Those within 0.3 eV can differ, since a flatter band nearby can outweigh that state.", "The empty d shell of Ba is projected on for the shares, and not for the counts.", "The empty d shell of Cs isn't projected on, so the other atoms' shares take in part of that weight.", "The d shell of Ba is wide enough to take in part of the neighbours' states, so its weight in the filled states can be too high.", "These states are calculated without spin–orbit coupling, which would split Ba 5p, Cs 5p and Sn 5p.", "The remaining notes are on the crystal's structure and ground state.", "The gap in r²SCAN+rVV10 is typically 20 to 30% too narrow, by our tests."], "caution": "Some of these results are doubtful; see the notes after them.", "structure": {"cell": {"a": 6.701, "c": 8.474}, "sites": [["Cs", "2a", 0, 0, 0], ["Cs", "2c", 0, 0.5, 0.25], ["Ba", "2b", 0, 0, 0.5], ["Sn", "2d", 0, 0.5, 0.75], ["O", "8g", 0.1525, 0.2993, 0.6309]], "relaxed_in": "r²SCAN+rVV10", "starting_structure": "a calculated one from the Alexandria database"}, "values": {"filled_shells": {"Cs 5p": {"electrons_per_atom": 5.9, "centre_eV": -7.23, "lower_mark_eV": -7.8, "upper_mark_eV": -6.6}, "Ba 5p": {"electrons_per_atom": 5.9, "centre_eV": -10.3, "lower_mark_eV": -10.5, "upper_mark_eV": -9.0}, "Sn 5s": {"electrons_per_atom": 0.7, "centre_eV": -4.76, "lower_mark_eV": -5.5, "upper_mark_eV": -4.6}, "Sn 5p": {"electrons_per_atom": 1.1, "centre_eV": -2.16, "lower_mark_eV": -3.6, "upper_mark_eV": -1.9}, "O 2p": {"electrons_per_atom": 5.2, "centre_eV": -0.96, "lower_mark_eV": -3.2, "upper_mark_eV": -0.1}}, "shares_within_0.3_eV_of_the_valence_band_top_percent": {"O 2p": 92, "Ba 5d": 2, "the rest": 6}, "shares_within_0.3_eV_of_the_conduction_band_bottom_percent": {"O 2p": 14, "Sn 5s": 7, "the rest": 79}, "shares_of_the_highest_filled_state_percent": {"O 2p": 92, "Ba 5d": 1, "the rest": 6}, "shares_of_the_lowest_empty_state_percent": {"O 2p": 11, "Sn 5s": 6, "the rest": 82}}, "ground_state": {"method": "r²SCAN+rVV10", "program": "our DFT code", "energy_above_hull_meV_per_atom": 100, "magnetic_order": "none"}, "notes_on_the_results": {"notes": ["The highest energy at which Cs 5p holds most of the states is −6.57 eV, and the next band begins 1.50 eV above that. The highest energy at which Ba 5p holds most of the states is −10.12 eV, and the next band begins 2.25 eV above that.", "The rest of the states lies in shells that aren't named, such as most elements' outer s, or in no orbital, as between the atoms. At the conduction-band bottom it is so large that the named shells are a poor description. Most metals' empty p shells aren't projected on, so their neighbours' counts and shares take in part of that weight."]}, "run_times": {"this_property": ["Our DFT code, r²SCAN+rVV10 single point with density of states, 2 runs (8 atoms, 6×6×6 k-mesh, 12×12×12 k-mesh for the density of states): 36 to 39 s each on 16 vCPUs (Intel Xeon).", "Of these, the runs added for the analysis of the shells (methods run: r²SCAN+rVV10) used 10 vCPU-minutes.", "Of these, the runs added for the analysis of the band edges (methods run: r²SCAN+rVV10) used 9.6 vCPU-minutes.", "A calculation may also rest on runs that weren't added for it."]}}